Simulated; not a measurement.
{"formula": "BaZnO2", "space_group": "P3_121", "property": "point defect", "of": {"defect": "Ba vacancy"}, "method": {"name": "HSE06 supercell at one k-point, with the atoms held where r²SCAN left them after a search in PBEsol, and corrected for its size", "program": "VASP 6.6.1, with our DFT code for the band gap and the permittivities, and pydefect 0.10.1 for the correction", "known_error": "This sort of defect wasn't checked systematically, but donors' levels deeper than 0.1 eV were 0.3 eV from measured ones on average, and anion vacancies' 0.5 eV; it binds localised holes less deeply than our study in r²SCAN, by up to 2 eV in the widest gaps."}, "notes": ["Charges from +2 to −2 were calculated, in a supercell of 72 atoms whose images lie 10.2 Å apart. There, at one mean-value k-point, away from Γ, VASP relaxed 24 defect structures with PBEsol, and then, with r²SCAN, the best at each charge that the defect held. A relaxation stops, often at its first step in the second functional, once it is predicted to gain under 4 meV more in the first or 8 meV in the second, and that gain is counted. One that runs out of steps may have up to 50 meV left. The size correction (after Kumagai and Oba) uses a static permittivity of 13.2 to 14.4 by axis.", "At a charge of 0 or above, the vacancy's holes can bond the anions around it in many ways. So further starting structures brought those anions together, or moved one towards the empty site. The most promising new structures, if any, were also relaxed in r²SCAN, and count where it finds them clearly lower. A still lower one isn't ruled out.", "Only the nearest neighbours are listed, so longer bonds may be left out.", "The remaining notes are on the crystal's structure and ground state.", "The gap in r²SCAN is typically 20 to 30% too narrow, by our tests."], "caution": "Some of these results are doubtful; see the notes after them.", "values": {"host_band_gap_eV": 3.94, "stable_charges": [0, -1, -2], "transition_levels": [{"charges": "0/-1", "above_valence_band_eV": null, "below_conduction_band_eV": null}, {"charges": "-1/-2", "above_valence_band_eV": 0.64, "below_conduction_band_eV": 3.3}]}, "structure": {"cell": {"a": 5.88, "c": 6.729}, "sites": [["Ba", "3a", 0.3458, 0, "1/3"], ["Zn", "3b", 0.4162, 0, "5/6"], ["O", "6c", 0.1269, 0.7035, 0.9592]], "relaxed_in": "r²SCAN", "starting_structure": "a measured one from the Crystallography Open Database"}, "ground_state": {"method": "r²SCAN", "program": "our DFT code", "energy_above_hull_meV_per_atom": 0, "magnetic_order": "none"}, "notes_on_the_results": {"notes": ["VASP then ran HSE06 on three of the defect's structures and on the perfect cell, with the atoms held. Those are the states that were stable in r²SCAN or might become so, and the hybrid hasn't tested any other charge. The valence-band top is the perfect cell's highest level, moved by r²SCAN's step from its k-point to the true top, and the gap of 3.9 eV is HSE06's by our DFT code.", "A carrier that is widely spread in r²SCAN isn't shown to be localised in the hybrid. In so small a cell its exchange with itself and the size correction then make its level too deep, so that isn't settled. In our tests such acceptors came out 0.15 to 0.35 eV deeper than measured.", "As the Fermi level rises through the gap, the defect's charge goes from 0 to −1, then −2. (0/−1) isn't settled, and came out 0.22 eV above the valence-band top and 3.72 eV below the conduction-band bottom. (−1/−2) lies 0.64 eV above the valence-band top and 3.30 eV below the conduction-band bottom. No positive state was found to be stable in the gap.", "Counting from the valence-band top, the study from r²SCAN's energies, in the same gap, has (0/−1) not settled; (−1/−2) at 1.00 eV. That study's energy at a charge of −1 isn't plain r²SCAN's, whose self-interaction tends to spread a carrier. The trapped hole's energy is taken from its orbital, as calculated in the same structure without that carrier.", "At a charge of −2, its 6 nearest O (at first 2.66 to 2.96 Å away) move about 0.25 Å outwards, and its 2 nearest Zn (at first 3.19 Å away) move about 0.1 Å inwards. At a charge of −1, with one unpaired electron and 47% of the atoms' spin on one O, its 6 nearest O (at first 2.66 to 2.96 Å away) move about 0.25 Å outwards, and its 2 nearest Zn (at first 3.19 Å away) move about 0.1 Å inwards. At a charge of 0, one O atom nearby moves 1.9 Å, and then has 1 O at 1.52 Å.", "With self-interaction taken out, the study in r²SCAN traps a hole 1.00 eV from the valence-band top, at a charge of −1. Methods can differ by half an eV or more on such a carrier, even on one structure.", "HSE06 often makes so wide a gap too narrow, by a few tenths of an eV or, in the widest, by over 2 eV, so levels may lie further from one edge or both than is given, and one just inside the true gap may be missed."]}, "run_times": {"this_property": ["Our DFT code, r²SCAN single point (12 atoms, 4×4×4 k-mesh): 11 s on 4 vCPUs (Intel Xeon Platinum 8488C).", "Our DFT code, HSE06 single point with band energies (12 atoms, 4×4×4 k-mesh, bands at 1 k-point): 26 s on 16 vCPUs (AMD EPYC).", "Our DFT code, r²SCAN single point with band energies (12 atoms, 5×5×5 k-mesh, bands at 4 k-points): 8 s on 4 vCPUs (AMD EPYC 9R45).", "Our DFT code, r²SCAN DFPT Γ-point phonons, permittivity and Born charges with their ground state (12 atoms, 100 k-points, further k-points of its own for the field's response): 86 s on 4 vCPUs (AMD EPYC 9R45).", "pydefect, finite-size charge corrections, 32 runs: 1 to 8 s each on 4 vCPUs, summing to 96 s.", "Its runs, timed or not, include those on the perfect crystal, and the semilocal search for the defect's structures."]}}